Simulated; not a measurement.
{"formula": "FeCo2B", "space_group": "Pnma", "property": "shifts of the vibrations at Γ with pressure", "method": {"name": "harmonic modes at Γ, from force constants by displacements in r²SCAN, in cells with 2% less and more volume, with the shape and atoms relaxed, in the same magnetic order", "program": "The DFT code, with our own scripts for the modes and their slopes", "known_error": "In our only test on a metal, Sb, the slope was nearly twice the measured one, while in 14 insulators without moments, half of 62 measured slopes, all under 10 cm⁻¹ per GPa, were met within 0.4."}, "notes": ["A Grüneisen parameter is −d ln ν/d ln V, and a slope is that times the frequency over the bulk modulus, both at zero pressure and 0 K.", "In our tests, two codes' Grüneisen parameters differed by up to 0.15 for lines above 170 cm⁻¹, and mostly by up to 0.4 for those from 90 to 150, and none under 90 was compared. For a line near 90 cm⁻¹ that pressure softens fast, they were −5.9 and −4.4.", "In our tests on 20 non-magnetic metals in r²SCAN, 1.5 times the k-points along each axis changed the highest line's Grüneisen parameter by 3% or less in 18, and by 10 and 14% in the other two.", "The k-points can move a metal's low modes far: in our tests a denser mesh raised one by half in one metal, and made a large imaginary one real in another.", "The remaining notes are on the crystal's structure and ground state.", "r²SCAN puts the magnetic metals Cr, Fe and Co too low in energy beside many of their compounds, so one that has been made can seem unstable, most of all where that element is among its competing phases.", "r²SCAN can give a metal moments that are too large, or that the real one lacks, and can choose the wrong order."], "caution": "Some of these results are doubtful; see the notes after them.", "values": {"highest_mode_slope_cm-1_per_GPa": 3.9, "highest_mode_gruneisen_parameter": 1.43, "least_gruneisen_parameter_of_modes_from_50_cm-1": 0.6, "modes": [{"frequency_cm-1": 135, "symmetry": "Au", "allowed_in": "neither Raman nor infrared", "gruneisen_parameter": 0.6, "slope_cm-1_per_GPa": 0.4, "kinetic_energy_and_motion": "Co 97%"}, {"frequency_cm-1": 139, "symmetry": "B1g", "allowed_in": "Raman", "gruneisen_parameter": 0.8, "slope_cm-1_per_GPa": 0.5, "kinetic_energy_and_motion": "Co 93%"}, {"frequency_cm-1": 144, "symmetry": "B3g", "allowed_in": "Raman", "gruneisen_parameter": 0.8, "slope_cm-1_per_GPa": 0.5, "kinetic_energy_and_motion": "Fe 59%, Co 40%"}, {"frequency_cm-1": 156, "symmetry": "Ag", "allowed_in": "Raman", "gruneisen_parameter": 1.1, "slope_cm-1_per_GPa": 0.7, "kinetic_energy_and_motion": "Co 53%, Fe 46%"}, {"frequency_cm-1": 159, "symmetry": "B2g", "allowed_in": "Raman", "gruneisen_parameter": 2.4, "slope_cm-1_per_GPa": 1.6, "kinetic_energy_and_motion": "Fe 91%"}, {"frequency_cm-1": 174, "symmetry": "Ag", "allowed_in": "Raman", "gruneisen_parameter": 1.94, "slope_cm-1_per_GPa": 1.4, "kinetic_energy_and_motion": "Fe 50%, Co 50%"}, {"frequency_cm-1": 175, "symmetry": "B3u", "allowed_in": "infrared", "gruneisen_parameter": 2.13, "slope_cm-1_per_GPa": 1.6, "kinetic_energy_and_motion": "Fe 85%"}, {"frequency_cm-1": 177, "symmetry": "B1g", "allowed_in": "Raman", "gruneisen_parameter": 1.35, "slope_cm-1_per_GPa": 1.0, "kinetic_energy_and_motion": "Co 58%, Fe 38%"}, {"frequency_cm-1": 181, "symmetry": "Au", "allowed_in": "neither Raman nor infrared", "gruneisen_parameter": 1.72, "slope_cm-1_per_GPa": 1.3, "kinetic_energy_and_motion": "Co 64%, Fe 35%"}, {"frequency_cm-1": 183, "symmetry": "B1u", "allowed_in": "infrared", "gruneisen_parameter": 1.37, "slope_cm-1_per_GPa": 1.1, "kinetic_energy_and_motion": "Fe 48%, Co 47%"}, {"frequency_cm-1": 186, "symmetry": "B2u", "allowed_in": "infrared", "gruneisen_parameter": 1.47, "slope_cm-1_per_GPa": 1.2, "kinetic_energy_and_motion": "Co 91%"}, {"frequency_cm-1": 190, "symmetry": "B2g", "allowed_in": "Raman", "gruneisen_parameter": 2.43, "slope_cm-1_per_GPa": 2.0, "kinetic_energy_and_motion": "Fe 56%, Co 37%"}, {"frequency_cm-1": 202, "symmetry": "B3g", "allowed_in": "Raman", "gruneisen_parameter": 2.11, "slope_cm-1_per_GPa": 1.8, "kinetic_energy_and_motion": "Co 97%"}, {"frequency_cm-1": 214, "symmetry": "Ag", "allowed_in": "Raman", "gruneisen_parameter": 1.49, "slope_cm-1_per_GPa": 1.4, "kinetic_energy_and_motion": "Fe 62%, Co 31%"}, {"frequency_cm-1": 217, "symmetry": "Au", "allowed_in": "neither Raman nor infrared", "gruneisen_parameter": 1.73, "slope_cm-1_per_GPa": 1.6, "kinetic_energy_and_motion": "Fe 59%, Co 39%"}, {"frequency_cm-1": 219, "symmetry": "B1u", "allowed_in": "infrared", "gruneisen_parameter": 2.13, "slope_cm-1_per_GPa": 2.0, "kinetic_energy_and_motion": "Co 52%, Fe 45%"}, {"frequency_cm-1": 223, "symmetry": "Au", "allowed_in": "neither Raman nor infrared", "gruneisen_parameter": 1.61, "slope_cm-1_per_GPa": 1.5, "kinetic_energy_and_motion": "Co 92%"}, {"frequency_cm-1": 231, "symmetry": "B2g", "allowed_in": "Raman", "gruneisen_parameter": 1.53, "slope_cm-1_per_GPa": 1.5, "kinetic_energy_and_motion": "Co 95%"}, {"frequency_cm-1": 231, "symmetry": "B2u", "allowed_in": "infrared", "gruneisen_parameter": 1.82, "slope_cm-1_per_GPa": 1.8, "kinetic_energy_and_motion": "Fe 49%, Co 48%"}, {"frequency_cm-1": 241, "symmetry": "B1u", "allowed_in": "infrared", "gruneisen_parameter": 1.62, "slope_cm-1_per_GPa": 1.7, "kinetic_energy_and_motion": "Co 73%, Fe 23%"}, {"frequency_cm-1": 245, "symmetry": "B3g", "allowed_in": "Raman", "gruneisen_parameter": 1.88, "slope_cm-1_per_GPa": 2.0, "kinetic_energy_and_motion": "Co 60%, Fe 36%"}, {"frequency_cm-1": 248, "symmetry": "B3u", "allowed_in": "infrared", "gruneisen_parameter": 1.82, "slope_cm-1_per_GPa": 1.9, "kinetic_energy_and_motion": "Co 57%, Fe 43%"}, {"frequency_cm-1": 248, "symmetry": "Ag", "allowed_in": "Raman", "gruneisen_parameter": 1.85, "slope_cm-1_per_GPa": 2.0, "kinetic_energy_and_motion": "Co 77%, Fe 22%"}, {"frequency_cm-1": 248, "symmetry": "B1g", "allowed_in": "Raman", "gruneisen_parameter": 2.2, "slope_cm-1_per_GPa": 2.4, "kinetic_energy_and_motion": "Fe 51%, Co 49%"}, {"frequency_cm-1": 267, "symmetry": "B3u", "allowed_in": "infrared", "gruneisen_parameter": 2.02, "slope_cm-1_per_GPa": 2.3, "kinetic_energy_and_motion": "Co 77%, Fe 20%"}, {"frequency_cm-1": 271, "symmetry": "B1g", "allowed_in": "Raman", "gruneisen_parameter": 1.53, "slope_cm-1_per_GPa": 1.8, "kinetic_energy_and_motion": "Co 97%"}, {"frequency_cm-1": 272, "symmetry": "Ag", "allowed_in": "Raman", "gruneisen_parameter": 1.42, "slope_cm-1_per_GPa": 1.7, "kinetic_energy_and_motion": "Co 79%"}, {"frequency_cm-1": 278, "symmetry": "B2g", "allowed_in": "Raman", "gruneisen_parameter": 2.11, "slope_cm-1_per_GPa": 2.5, "kinetic_energy_and_motion": "Co 65%, Fe 31%"}, {"frequency_cm-1": 284, "symmetry": "B3u", "allowed_in": "infrared", "gruneisen_parameter": 1.92, "slope_cm-1_per_GPa": 2.3, "kinetic_energy_and_motion": "Co 85%"}, {"frequency_cm-1": 284, "symmetry": "B2u", "allowed_in": "infrared", "gruneisen_parameter": 2.08, "slope_cm-1_per_GPa": 2.5, "kinetic_energy_and_motion": "Co 86%"}, {"frequency_cm-1": 287, "symmetry": "B1u", "allowed_in": "infrared", "gruneisen_parameter": 1.66, "slope_cm-1_per_GPa": 2.0, "kinetic_energy_and_motion": "Co 55%, Fe 42%"}, {"frequency_cm-1": 295, "symmetry": "B3g", "allowed_in": "Raman", "gruneisen_parameter": 2.16, "slope_cm-1_per_GPa": 2.7, "kinetic_energy_and_motion": "Co 88%"}, {"frequency_cm-1": 337, "symmetry": "B2g", "allowed_in": "Raman", "gruneisen_parameter": 1.89, "slope_cm-1_per_GPa": 2.7, "kinetic_energy_and_motion": "Co 94%"}, {"frequency_cm-1": 454, "symmetry": "B3u", "allowed_in": "infrared", "gruneisen_parameter": 2.09, "slope_cm-1_per_GPa": 4.1, "kinetic_energy_and_motion": "B 91%; stretches Fe–B"}, {"frequency_cm-1": 475, "symmetry": "B2g", "allowed_in": "Raman", "gruneisen_parameter": 1.87, "slope_cm-1_per_GPa": 3.8, "kinetic_energy_and_motion": "B 84%; stretches Fe–B"}, {"frequency_cm-1": 486, "symmetry": "Ag", "allowed_in": "Raman", "gruneisen_parameter": 1.73, "slope_cm-1_per_GPa": 3.6, "kinetic_energy_and_motion": "B 91%; stretches Fe–B and Co–B"}, {"frequency_cm-1": 492, "symmetry": "B1u", "allowed_in": "infrared", "gruneisen_parameter": 1.67, "slope_cm-1_per_GPa": 3.5, "kinetic_energy_and_motion": "B 85%; stretches Fe–B"}, {"frequency_cm-1": 504, "symmetry": "B1g", "allowed_in": "Raman", "gruneisen_parameter": 1.77, "slope_cm-1_per_GPa": 3.8, "kinetic_energy_and_motion": "B 96%; stretches Co–B"}, {"frequency_cm-1": 512, "symmetry": "B2u", "allowed_in": "infrared", "gruneisen_parameter": 1.72, "slope_cm-1_per_GPa": 3.8, "kinetic_energy_and_motion": "B 90%; stretches Co–B"}, {"frequency_cm-1": 514, "symmetry": "B3g", "allowed_in": "Raman", "gruneisen_parameter": 1.69, "slope_cm-1_per_GPa": 3.7, "kinetic_energy_and_motion": "B 86%; stretches Co–B"}, {"frequency_cm-1": 519, "symmetry": "Au", "allowed_in": "neither Raman nor infrared", "gruneisen_parameter": 1.74, "slope_cm-1_per_GPa": 3.9, "kinetic_energy_and_motion": "B 92%; stretches Co–B"}, {"frequency_cm-1": 611, "symmetry": "B1u", "allowed_in": "infrared", "gruneisen_parameter": 1.41, "slope_cm-1_per_GPa": 3.7, "kinetic_energy_and_motion": "B 95%; stretches Co–B"}, {"frequency_cm-1": 626, "symmetry": "Ag", "allowed_in": "Raman", "gruneisen_parameter": 1.37, "slope_cm-1_per_GPa": 3.7, "kinetic_energy_and_motion": "B 92%; stretches Co–B"}, {"frequency_cm-1": 628, "symmetry": "B3u", "allowed_in": "infrared", "gruneisen_parameter": 1.34, "slope_cm-1_per_GPa": 3.6, "kinetic_energy_and_motion": "B 92%; stretches Co–B"}, {"frequency_cm-1": 630, "symmetry": "B2g", "allowed_in": "Raman", "gruneisen_parameter": 1.43, "slope_cm-1_per_GPa": 3.9, "kinetic_energy_and_motion": "B 95%; stretches Co–B"}], "bulk_modulus_GPa": 233, "percent_change_of_axes_for_1_percent_of_volume": {"a": 0.4, "b": 0.27, "c": 0.33}}, "structure": {"cell": {"a": 5.256, "b": 6.523, "c": 4.44}, "sites": [["Fe", "4c", 0.0196, 0.25, 0.1226], ["Co", "8d", 0.1785, 0.0523, 0.656], ["B", "4c", 0.3886, 0.25, 0.9203]], "relaxed_in": "r²SCAN", "starting_structure": "a calculated one from the Materials Project"}, "ground_state": {"method": "r²SCAN", "program": "dft", "energy_above_hull_meV_per_atom": 74, "magnetic_order": "ferromagnetic"}, "notes_on_the_results": {"notes": ["If it's really a metal, free electrons largely hide the infrared lines.", "A separate calculation of its harmonic spectrum, by frozen waves, found no imaginary mode at its own wavevectors."]}, "run_times": {"this_property": ["r²SCAN relaxation in a fixed cell, 8 runs (16 atoms, 560 k-points, spin-polarised): from 21 s (1 step) to 64 s (3 steps) on 16 vCPUs (AMD EPYC), summing to 5.7 min.", "r²SCAN finite-difference Γ-point phonons with their ground state, 3 runs (16 atoms, 560 k-points, spin-polarised): 20 to 33 min each on 16 vCPUs (AMD EPYC), summing to 82 min.", "Together these used 24 vCPU-hours."]}}